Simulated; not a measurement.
{"title": "Diffusion of Ca through Ti₂N, by Ti vacancies", "series": ["Ca in conducting nitrides, on a metal's site", "Guests in Ti₂N, on the Ti site"], "method": "Plane-wave PAW DFT in our DFT code, in a neutral periodic cell of the ideal crystal, of fixed size, at 0 K, with no zero-point energy or spin–orbit coupling. The learned potential PET-MAD-S 1.6 proposed starting structures, and gives none of the values. r²SCAN relaxed them with quicker settings: a 2×2×2 k-mesh, a smearing of 0.2 eV, coarser grids, larger cores for a host's late metals, and plane waves that fade out around 390 eV. r²SCAN's energies are single points at those structures, on a 6×6×6 mesh (interpolated from a coarser one) with that cutoff at 510 eV and a search for lower electronic and magnetic states, and are extrapolated from a smearing of 0.1 eV to none. PBEsol, RPBE and optB86b-vdW gave single points on the coarse mesh, with spin only where r²SCAN has moments and with those structures stretched to each one's own lattice, and take r²SCAN's correction for the mesh.", "search": "The potential found 23 forms and tried 89 paths between them. r²SCAN then made 15 relaxations, screened the saddles that could matter by single points, and made 7 climbing-image elastic bands, from bent starts. No saddle's vibrations were calculated. The search allows one vacancy, within 5.2 Å of the guest, and at most one host atom on a wrong site, so it leaves out clusters of vacancies. This is diffusion through the perfect lattice, while in a real film grain boundaries are often much faster.", "definitions": "The migration barrier is the highest saddle of the lowest path found on which the guest can travel without end, over the defect's lowest form. The pair has to travel as a whole, so the vacancy must also get round the guest, or leave it and come back. A binding energy is positive where the two attract. The activation energies are the highest saddle over the lone guest on its site, with and without the cost of making the vacancy, and hold at low temperature while few guests are paired. But where a vacancy costs less than the binding energy, most guests on these sites are paired in equilibrium, so the one with equilibrium vacancies counts from the pair, and equals the migration barrier. Clusters aren't allowed for. A guest that prefers another sort of site has to pay that difference too. A removed host atom goes to a reservoir at either of two limits. Each is where the host meets that pure element (hexagonal close-packed Ti; N₂ gas) or, if that comes first, where the other element's vacancies cost nothing. Each method has its own limits, which are named as in r²SCAN. These are outer bounds, which ignore antisites, the host's other compounds and any that the guest would form. A relaxation volume is by how much the defect would swell the crystal at a fixed shape (which the bulk modulus also assumes), and directions are on the conventional cell's three axes.", "known_errors": "Against measurements, the main method's activation energies with equilibrium vacancies, taken at a pure element's chemical potential or midway between the two and not at these records' narrower limits, were 51% off on average (2.25 eV, and at worst 101% too high, for Mo in MoSi₂) for 10 cases in TiC, ZrC, NbC, NiAl, MoSi₂, TiSi₂, CoSi₂ and TiN, and 9 were too high. That misses our mark for the values. The other functionals erred alike. The cell's size and the search's limits explain a part. The rest, which wasn't tested, is probably that real samples are off stoichiometry, and diffuse by clusters of defects or along boundaries. So diffusion in a real film may be many decades faster. The barrier wasn't checked apart from the other terms. In tests, a final mesh 1.6 times as dense moved 9 barriers by 0.01 eV on average (0.4% of their size, and 0.03 eV at most), and 21 vacancies' formation energies by 0.03 eV on average (1.4% of their size, and 0.13 eV at most). Cells of twice the size moved 14 barriers by 0.09 eV on average (3.0% of their size, and 0.39 eV at most), and 12 vacancies' formation energies by 0.07 eV on average (2.3% of their size, and 0.29 eV at most). VASP in our DFT code's place moved 7 barriers by 0.01 eV on average (0.3% of their size, and 0.02 eV at most), and 4 vacancies' formation energies by 0.01 eV on average (0.3% of their size, and 0.02 eV at most). The search can miss a lower path or form. Of 53 routes that a test searched again, twice as hard and with other potentials, 4 ended with a saddle or a resting form over 0.1 eV lower, and 2 with one that much higher, by up to 23% of the barrier. Binding energies are less sure in proportion. The denser mesh moved 7 of them by 0.03 eV on average (9% of their size, and 0.06 eV at most), and the larger cells moved 10 by 0.04 eV (10%, and 0.14 eV at most).", "host": {"name": "Ti₂N", "structure": "anti-rutile", "space_group": "P4_2/mnm (136)", "r²SCAN lattice constants, Å": [4.935, 4.935, 3.023], "r²SCAN bulk modulus, GPa": 217, "supercell": "96 sites, at least 11.57 Å from their images", "formation energy, eV per atom": {"r²SCAN": -1.47, "PBEsol": -1.47, "RPBE": -1.18, "optB86b-vdW": -1.45}, "r²SCAN chemical potentials, in eV from the pure elements'": {"Ti-rich": {"Ti": 0.0, "N": -4.4}, "N-rich": {"Ti": -2.2, "N": 0.0}}}, "values": {"migration barrier, eV": {"r²SCAN": 2.42, "PBEsol": 2.41, "RPBE": 2.28, "optB86b-vdW": 2.3}, "vacancy's formation energy, eV": {"against pure Ti": {"r²SCAN": 3.86, "PBEsol": 4.1, "RPBE": 3.46, "optB86b-vdW": 3.94}, "Ti-rich": {"r²SCAN": 3.86, "PBEsol": 4.1, "RPBE": 3.46, "optB86b-vdW": 3.94}, "N-rich": {"r²SCAN": 1.66, "PBEsol": 1.89, "RPBE": 1.69, "optB86b-vdW": 1.76}}, "activation energy with equilibrium vacancies, eV": {"Ti-rich": {"r²SCAN": 5.94, "PBEsol": 6.16, "RPBE": 5.4, "optB86b-vdW": 5.89}, "N-rich": {"r²SCAN": 3.73, "PBEsol": 3.95, "RPBE": 3.62, "optB86b-vdW": 3.72}}, "binding energy of the lowest pair, eV": {"r²SCAN": 0.35, "PBEsol": 0.35, "RPBE": 0.34, "optB86b-vdW": 0.34}, "activation energy at a fixed concentration of vacancies, eV": {"r²SCAN": 2.07, "PBEsol": 2.06, "RPBE": 1.93, "optB86b-vdW": 1.95}, "r²SCAN binding energy of a pair 4.66 Å apart, partly with the quicker settings, eV": -0.03, "the path's highest hop that moves the guest": {"in which": "the guest moves 2.41 Å", "its top over the lowest pair, eV": {"r²SCAN": 0.68, "PBEsol": 0.61, "RPBE": 0.64, "optB86b-vdW": 0.59}}, "directions": "That barrier is for travel along [0 0 1] or any equivalent. A vacancy that goes further than 5.2 Å from the guest wasn't tried, and might open more directions at that barrier.", "migration barrier in all three dimensions (an upper bound), eV": {"r²SCAN": 2.61, "PBEsol": 2.57, "RPBE": 2.43, "optB86b-vdW": 2.46}, "agreement": "r²SCAN, PBEsol, RPBE and optB86b-vdW put the migration barrier from 2.28 to 2.42 eV, a spread of 6% of r²SCAN's value."}, "rates": {"about": "Each is log₁₀ of a rate in s⁻¹, as ν exp(−E/kT) with that functional's energy. ν is 5.4 THz, the frequency in a sine-shaped well of the limiting hop's r²SCAN height, length and mass. That leaves out the entropy and the number of equivalent hops, which can add two or more decades, and an error of 0.1 eV is 0.75 decades at 400 °C.", "one pair's passages over the highest saddle": {"100 °C": {"r²SCAN": -20.0, "PBEsol": -19.8, "RPBE": -18.0, "optB86b-vdW": -18.3}, "400 °C": {"r²SCAN": -5.4, "PBEsol": -5.3, "RPBE": -4.3, "optB86b-vdW": -4.5}, "800 °C": {"r²SCAN": 1.3, "PBEsol": 1.4, "RPBE": 2.0, "optB86b-vdW": 1.9}}}, "the lowest form, in r²SCAN": {"form": "The guest is on a site of Ti, 0.26 Å from its centre. Empty site: Ti (2.7 Å from the guest).", "guest's nearest atoms' distances, Å": {"N": [2.2, 2.25, 2.32]}, "guest's moment, μB": 0.0, "relaxation volume, Å³": 6.1, "atoms around the guest (x y z from it, Å)": "N -1.70 -1.37 0.20; N 1.07 1.28 -1.51; N 1.03 1.26 1.65; Ti -2.53 -0.34 -1.40; Ti -0.61 -2.32 1.68; Ti 2.58 -0.13 -1.46; Ti 2.51 -0.19 1.63; Ti -0.01 0.24 -2.99; Ti 2.00 2.25 0.09; Ti -2.56 -0.26 1.65; Ti -0.43 2.72 -1.44; Ti 0.00 0.25 3.15; Ti -0.44 2.71 1.63; Ti 2.01 -2.73 0.07; N -1.46 -1.21 -2.92"}, "the highest saddle, in r²SCAN": {"on a hop in which": "an atom of Ti moves 2.89 Å", "that atom's nearest atoms' distances, Å": {"N": [1.98, 2.3]}, "guest's nearest atoms' distances, Å": {"N": [2.22, 2.25, 2.28], "Ti": [2.82]}, "guest's moment, μB": 0.0, "relaxation volume, Å³": 6.7, "atoms around the guest (x y z from it, Å)": "N -1.57 -1.58 0.02; N 1.17 1.10 1.57; N 0.98 1.15 -1.70; Ti 2.63 0.70 -0.71; Ti -2.53 -0.53 -1.49; Ti -0.33 2.52 1.57; Ti -0.51 -2.54 1.52; Ti -2.54 -0.54 1.53; Ti -0.40 2.57 -1.55; Ti -0.56 -2.58 -1.50; Ti 2.52 -0.44 1.68; Ti 0.03 0.02 -3.06; Ti 0.02 0.01 3.11"}, "path": {"about": "Energies here are r²SCAN's with the quicker settings, over form A, which is the lowest with the final ones. These hops can be repeated without end, and each round advances the guest by 3.02 Å along [0 0 1] on average.", "forms": {"A": {"energy, eV": 0.0, "form": "The guest is on a site of Ti, 0.26 Å from its centre. Empty site: Ti (2.7 Å from the guest)."}, "B": {"energy, eV": 0.29, "form": "The guest is on a site of Ti, 0.08 Å from its centre. Empty site: Ti (4.9 Å from the guest)."}, "C": {"energy, eV": 0.05, "form": "The guest is on a site of Ti, 0.32 Å from its centre. Empty site: Ti (2.7 Å from the guest)."}, "D": {"energy, eV": 0.07, "form": "The guest is on a site of Ti, 0.07 Å from its centre. Empty site: Ti (2.8 Å from the guest)."}}, "hops": [{"from": "A", "to": "B", "in which": "an atom of Ti moves 2.8 Å", "top, eV": 2.28}, {"from": "B", "to": "A", "in which": "an atom of Ti moves 2.8 Å", "top, eV": 2.28}, {"from": "A", "to": "C", "in which": "the guest moves 2.41 Å", "top, eV": 0.67}, {"from": "C", "to": "D", "in which": "an atom of Ti moves 2.89 Å", "top, eV": 2.43}, {"from": "D", "to": "C", "in which": "an atom of Ti moves 2.89 Å", "top, eV": 2.43}, {"from": "C", "to": "A", "in which": "the guest moves 2.41 Å", "top, eV": 0.67}]}, "run_times": ["r²SCAN relaxation of the perfect supercell, in our DFT code (96 atoms): 59 s on 16 vCPUs (AMD EPYC).", "r²SCAN single points at the full cutoff, on the fine mesh with a search for lower electronic states, and on the coarse mesh, in our DFT code, 2 runs (95 to 96 atoms): 547 to 1,086 s each on 16 vCPUs (AMD EPYC, Intel Xeon).", "single points in PBEsol, RPBE, optB86b-vdW, in our DFT code, 2 runs (95 to 96 atoms): 85 to 91 s each on 8 vCPUs (AMD EPYC).", "relaxations of a reference crystal or molecule in each functional, in our DFT code, 8 runs (2 to 6 atoms): 7 to 43 s each on 8 vCPUs (AMD EPYC).", "a search for forms and paths with the learned potential PET-MAD-S 1.6, which only proposes structures (95 atoms): 698 s on 8 vCPUs (Intel Xeon).", "a stretch of the search for the lowest path, which is many r²SCAN relaxations and elastic bands, in our DFT code (95 atoms): 120 s on one H100.", "r²SCAN single points at the full cutoff, on the fine mesh with a search for lower electronic states, and on the coarse mesh, in our DFT code, 9 runs (95 to 96 atoms): 29 to 41 s each on one H100.", "single points in PBEsol, RPBE, optB86b-vdW, in our DFT code, 2 runs (95 to 96 atoms): 11 to 53 s each on one H100.", "a search for single sites' forms with the learned potential PET-MAD-S 1.6, which only proposes structures, 2 runs (95 to 96 atoms): 45 to 418 s each on 4 vCPUs (AMD EPYC).", "r²SCAN relaxations of one site, in our DFT code, 2 runs (95 to 96 atoms): 65 to 261 s each on 8 vCPUs (AMD EPYC, AMD EPYC 9755)."]}